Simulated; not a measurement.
{"formula": "ScNiRhSi3", "space_group": "I4/mmm", "property": "Bader charges", "method": {"name": "r²SCAN, with Bader's analysis of the density", "program": "our DFT code", "known_error": "In our tests on over 100 crystals, our DFT code's and VASP's mean charges of an element differed by 0.01 e in the median, and by about 0.3 e at most, in perchlorates, where our DFT code's match a calculation with all the electrons."}, "notes": ["Sites are numbered by element in the order of the structure's list, and are given only where an element's atoms differ by 0.05 e or more.", "A Bader charge is not an oxidation state: in a salt it's usually smaller, and in an alloy it also counts how the atoms share the space.", "Our own script averages the atoms' charges, and gives any maximum of the density on a bond between two like atoms of a non-metal or metalloid to those atoms.", "Electrons between the atoms, as in an electride, count as an atom's unless the density has a maximum there."], "structure": {"cell": {"a": 3.901, "c": 23.408}, "sites": [["Sc", "4e", 0, 0, 0.1453], ["Ni", "4e", 0, 0, 0.4022], ["Rh", "4d", 0, 0.5, 0.25], ["Si", "4e", 0, 0, 0.3071], ["Si", "8g", 0, 0.5, 0.0505]], "relaxed_in": "r²SCAN", "starting_structure": "a calculated one, made by putting other elements into a structure from the Materials Project or the Crystallography Open Database and relaxing it with the learned potential PET-OMat"}, "values": {"mean_charges_e": {"Sc": 1.65, "Ni": -1.21, "Rh": -1.15, "Si": 0.23}, "charges_of_unlike_sites_e": {"Si1": 0.48, "Si2": 0.11}, "mean_basin_volumes_Å3": {"Sc": 10.9, "Ni": 15.6, "Rh": 18.5, "Si": 14.7}}, "ground_state": {"method": "r²SCAN", "program": "our DFT code", "energy_above_hull_meV_per_atom": 11, "magnetic_order": "none"}, "run_times": {"this_property": ["Our DFT code, r²SCAN single point with Bader charges (12 atoms, 675 k-points): 48 s on 4 vCPUs (AMD EPYC)."]}}